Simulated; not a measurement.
{"step": "CCC* → C2* + C*", "face": "Mo₃Si(110)", "about": "Part of a survey of atoms and small clusters of C, B, Si and P, some with N or O, which a precursor or co-reactant might leave in the thermal atomic layer deposition of Mo3Si on itself. The slab was cut from the crystal at rev-vdW-DF2's lattice (a = 4.891 Å), and is 6.7 Å thick, with its lowest 44% of atoms held and Si outermost. In rev-vdW-DF2 it had the lowest surface energy of 15 endings of 5 low-index faces that aren't polar, each in its smallest cell, at chemical potentials midway between those of the film's equilibria with its two neighbouring solids. In rev-vdW-DF2's tests of this slab with Cl, CO and an adatom, a finer k-mesh than the energies' moved an energy of adsorption by up to 0.008 eV (0.5%), a wider cell (where the site was the same) by 0.005 eV (0.3%), and more held layers by 0.05 eV (3.1%), where the percentages are of those energies' mean size.", "method": "Plane-wave PAW DFT in our DFT code. rev-vdW-DF2 made the structures and vibrations, from starts that learned potentials proposed, and r²SCAN+rVV10, optB88-vdW and RPBE are single points on those structures. optB88-vdW is close kin to rev-vdW-DF2, so their agreement shows little, and RPBE has no dispersion, so it binds large fragments too weakly. A star marks what is adsorbed. Each fragment is alone in its cell on a clean face, where a film that grows is crowded and rough. Energies are electronic, with no zero-point energy unless they say so. The slab is Mo48Si24, with its lowest 32 atoms held, in a cell of 1.35 nm² by 20 Å, with a dipole correction. Its k-mesh is 2×2 shifted for structures and 3×3 shifted for energies, which are extrapolated from a Gaussian smearing of 0.2 eV. Each energy had a search for lower electronic states. rev-vdW-DF2's also tested for a magnet, and the other methods have spin only where it found one. Wavenumbers are with the slab held still, so by the reduced mass the stretch of a bond to one of its atoms is too low, by up to about half where that atom is much the lighter. Reactants and products are each at their lowest found, and apart, from runs that aren't among those timed here. Atoms count as bonded within 1.22 times the sum of their covalent radii plus 0.1 Å, and hollows of different stacking aren't told apart.", "search": "The learned potential PET-MAD began 18 scans and 40 guesses with the bonds half made, and refined the lowest, which it also tried at 24 other places. Another learned potential climbed from 32 copies of the lowest tops. DFT tried 1 of the lowest paths, and a lower one may exist. Moves between sites and conformers are taken to be faster than the step. One calculator jumped between all these structures, which is the likely cause of any warning on its trajectory's energy.", "known_errors": ["Against 15 barriers of small molecules on Ru, Rh, Ir and NiAl, derived from measurements (three are those of functionals that match molecular beams, one of them RPBE), the mean absolute error was 0.41 eV (46% of the mean size) in rev-vdW-DF2, 0.50 (55%) in r²SCAN+rVV10, 0.35 (39%) in optB88-vdW and 0.16 (18%) in RPBE. On average rev-vdW-DF2 put the 7 from the gas 0.56 eV (77%) too low, the 5 splittings on the surface 0.29 eV (31%) too low and the 3 recombinations 0.28 eV (22%) too high. In rev-vdW-DF2, 29 differences between them of over 0.2 eV (0.87 on average) were 58% off, and 86% had the right sign. So rev-vdW-DF2 missed our pass mark (0.2 eV and 25%, with differences under 50% off and 85% right in sign). RPBE met it. Trends between faces are barely tested. No measured case had a halogen, a precursor or a large ligand, or was on Mo or a silicide.", "No measured case had B, Si, P, a bare cluster or a C–C scission, and the error in an energy of formation grows with each atom.", "A random 162 steps were searched again on PET-MAD alone, about three times as hard and from another seed. In rev-vdW-DF2 its top was over 0.1 eV lower (about 14% of a typical barrier) in 24, and that much higher in 11. Only 10 of the lower ones were converged saddles that lead to the products, and those were at most 0.5 eV lower.", "As a test of the program alone, VASP made r²SCAN+rVV10 single points on the same structures for 1099 steps of smaller fragments without spin. Its barriers differed from our DFT code's by a mean 0.004 eV (0.6% of their mean size), and by at most 0.03."], "outcome": "The top is a saddle that was converged on DFT's forces, with a negative curvature along its mode. DFT relaxations from its two sides gave the structures before and after it. Those could stop at 0.05 eV/Å, so either may be a shelf and no true minimum.", "top_above_the_reactants_eV": {"rev-vdW-DF2": 1.23, "r²SCAN+rVV10": 1.3, "optB88-vdW": 1.29, "RPBE": 1.08, "range": "0.22 eV, 18% of their mean size (0.07 eV without RPBE)"}, "reaction_energy_eV": {"rev-vdW-DF2": 0.3, "r²SCAN+rVV10": 0.35, "optB88-vdW": 0.37, "RPBE": 0.32, "range": "0.07 eV, 21% of their mean size (0.07 eV without RPBE)", "signs": "agree"}, "rates": {"about": "By transition-state theory, at kT/h over the highest in free energy of the top and the two sides, with no tunnelling, diffusion or count of equivalent paths. Where two fragments meet, a constant is per site, and is to be multiplied by both coverages. The adsorbate's atoms vibrate harmonically on a rigid slab, with imaginary modes and those under 50 cm⁻¹ raised to that, which understates the entropy of what is loosely bound.", "°C": [200, 300, 400], "forward": {"rev-vdW-DF2_zero_point_change_to_the_top_eV": -0.1, "rev-vdW-DF2_prefactor_over_the_top_at_300_°C_per_s": "1.3e+13", "log10_rate_constant_per_s": {"rev-vdW-DF2": [0.9, 3.1, 4.7], "r²SCAN+rVV10": [0.2, 2.5, 4.2], "optB88-vdW": [0.3, 2.6, 4.2], "RPBE": [2.5, 4.4, 5.8], "range": [2.3, 1.9, 1.6], "range_without_RPBE": [0.7, 0.6, 0.5]}}, "backward": {"rev-vdW-DF2_zero_point_change_to_the_top_eV": -0.03, "rev-vdW-DF2_prefactor_over_the_top_at_300_°C_per_s": "7.0e+12", "log10_rate_constant_per_s": {"rev-vdW-DF2": [3.3, 5.0, 6.2], "r²SCAN+rVV10": [3.1, 4.8, 6.1], "optB88-vdW": [3.4, 5.0, 6.2], "RPBE": [5.0, 6.4, 7.4], "range": [1.9, 1.6, 1.3], "range_without_RPBE": [0.3, 0.2, 0.1]}}}, "in_rev-vdW-DF2": {"apart": {"CCC*": "C to 2 Mo and 1 Si (×2); C to 1 Mo", "C*": "C to 3 Mo and 1 Si", "C2*": "C to 2 Mo and 1 Si (×2)"}, "along_the_path": {"before": {"eV_against_the_top_on_the_structures_mesh": -0.91, "parting_C1–C2_Å": 1.43, "bonded": "C to 2 Mo and 1 Si (×2); C to 1 Mo and 1 Si"}, "top": {"eV_against_the_top_on_the_structures_mesh": 0.0, "parting_C1–C2_Å": 2.06, "bonded": "C to 2 Mo and 1 Si (×3)"}, "after": {"eV_against_the_top_on_the_structures_mesh": -0.31, "parting_C1–C2_Å": 2.73, "bonded": "C to 2 Mo and 1 Si (×3)"}}, "at_the_top": {"bonds_to_the_slab_Å": {"C1–Mo(s)": [2.02, 2.1], "C1–Si(s)": [2.05], "C2–Si(s)": [1.9], "C2–Mo(s)": [2.26, 2.48], "C3–Si(s)": [1.83], "C3–Mo(s)": [2.26, 2.35]}, "own_bonds_Å": {"C2–C3": 1.34}, "bader_charge_e": -2.95, "bader_charges_e": {"C1": -1.1, "C2": -0.8, "C3": -1.05}, "work_function_eV": {"clean": 4.7, "with_it": 4.88}, "d_band_centre_of_the_bonded_atoms_when_clean_eV": -0.28, "largest_move_of_a_slab_atom_Å": 0.16, "wavenumbers_cm-1": "367i 236 334 406 428 439 489 566 1445", "structure_Å": "C1 0.00 0.00 0.82; C2 -1.91 0.71 1.11; C3 -2.23 2.01 1.04; Mo(s) 0.24 -1.50 -0.51; Mo(s) -0.59 1.47 -0.56; Si(s) 1.80 0.59 0.05; Mo(s) -3.66 1.29 -0.56; Si(s) -2.16 -0.84 0.04; Si(s) -2.20 3.56 0.08"}}, "run_times": ["a search for a fragment's poses with the learned potential PET-MAD (75 atoms): 242 s on 16 vCPUs (AMD EPYC).", "a search for a step's saddles with the learned potential PET-MAD (75 atoms): 610 s on 16 vCPUs (Intel Xeon).", "rev-vdW-DF2 search for a saddle and its ends in our DFT code, with the learned potential PET-MAD choosing the steps (75 atoms): 414 s on 16 vCPUs (AMD EPYC).", "rev-vdW-DF2 relaxation of a slab in our DFT code (72 atoms): 31 s on 16 vCPUs (AMD EPYC).", "rev-vdW-DF2 single point on a slab in our DFT code, with a search for lower electronic states, 3 runs (72 to 75 atoms): 20 to 358 s each on 16 vCPUs (AMD EPYC).", "r²SCAN+rVV10 single point on a slab in our DFT code, with a search for lower electronic states, 2 runs (72 to 75 atoms): 105 to 124 s each on 16 vCPUs (AMD EPYC).", "optB88-vdW single point on a slab in our DFT code, with a search for lower electronic states, 2 runs (72 to 75 atoms): 49 to 129 s each on 16 vCPUs (AMD EPYC, Intel Xeon).", "RPBE single point on a slab in our DFT code, with a search for lower electronic states, 2 runs (72 to 75 atoms): 42 to 84 s each on 16 vCPUs (AMD EPYC, Intel Xeon).", "searches for saddles and their ends with a learned potential, and not DFT (75 atoms): 21 s on one shared H100.", "rev-vdW-DF2 force constants of an adsorbate by finite differences in our DFT code (75 atoms): 419 s on 16 vCPUs (AMD EPYC)."]}